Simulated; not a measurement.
{"formula": "PdCu3", "space_group": "I4/mmm", "property": "Bader charges", "method": {"name": "r²SCAN, with Bader's analysis of the density", "program": "our DFT code", "known_error": "In our tests on over 100 crystals, our DFT code's and VASP's mean charges of an element differed by 0.01 e in the median, and by about 0.3 e at most, in perchlorates, where our DFT code's match a calculation with all the electrons."}, "notes": ["A Bader charge is not an oxidation state: in a salt it's usually smaller, and in an alloy it also counts how the atoms share the space.", "Our own script averages the atoms' charges, and gives any maximum of the density on a bond between two like atoms of a non-metal or metalloid to those atoms.", "Electrons between the atoms, as in an electride, count as an atom's unless the density has a maximum there."], "caution": "The crystal's structure or ground state is in some doubt; see the notes after the results.", "structure": {"cell": {"a": 3.711, "c": 7.198}, "sites": [["Pd", "2a", 0, 0, 0], ["Cu", "2b", 0, 0, 0.5], ["Cu", "4d", 0, 0.5, 0.25]], "relaxed_in": "r²SCAN", "starting_structure": "a calculated one from the Alexandria database"}, "values": {"mean_charges_e": {"Pd": -0.4, "Cu": 0.13}, "mean_basin_volumes_Å3": {"Pd": 15.6, "Cu": 11.3}}, "ground_state": {"method": "r²SCAN", "program": "our DFT code", "energy_above_hull_meV_per_atom": 12, "magnetic_order": "none"}, "notes_on_the_results": {"notes": ["The remaining notes are on the crystal's structure and ground state.", "The crystal lies 12 meV per atom above another structure of this formula, one from the Materials Project in space group P4/mmm."]}, "run_times": {"this_property": ["Our DFT code, r²SCAN single point with Bader charges (4 atoms, 4,500 k-points): 28 s on 4 vCPUs (Intel Xeon)."]}}